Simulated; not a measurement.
{"formula": "La4Ni3O10", "space_group": "I4/mmm", "property": "thermal expansion", "method": {"name": "harmonic phonons by finite displacements in r²SCAN+U", "program": "Our DFT code for the forces and phonopy 4.13 for the interpolation, with our own scripts for the force constants and sums", "known_error": "In our tests of r²SCAN, 11 of 136 crystals with a measured structure had an imaginary mode, and in 7 crystals whose lowest mode was at 20i to 73i cm⁻¹, VASP's lay within 9 cm⁻¹ of it."}, "notes": ["The electrons are smeared by 0.15 eV, which weakens any anomaly that comes from the Fermi surface.", "r²SCAN can invent an imaginary mode in a magnetic metal: in our test it gave a stable ferromagnet (hcp Co) a large one, in two programs.", "The k-points can move a metal's low modes far: in our tests a denser mesh raised one by half in one metal, and made a large imaginary one real in another.", "The spectrum is that of this magnetic state, and weak moments that the real metal lacks could hide an instability.", "Wavevectors q are in the reciprocal axes of the conventional cell.", "The remaining notes are on the crystal's structure and ground state.", "A measured crystal that otherwise matches it is reported with a distortion to a lower symmetry, which the calculated one lacks.", "A real form can lie above another if it is made at high pressure or temperature. DFT can also misrank two forms, as r²SCAN puts rutile above anatase, and hcp Co above bcc.", "r²SCAN+U can choose the wrong magnetic order, or give one to a crystal that really has none."], "caution": "Some of these results are doubtful; see the notes after them.", "values": {"mean_linear_expansion_at_300_K_1e-6_per_K": null}, "structure": {"cell": {"a": 3.846, "c": 27.94}, "sites": [["La", "4e", 0, 0, 0.3017], ["La", "4e", 0, 0, 0.433], ["Ni", "2a", 0, 0, 0], ["Ni", "4e", 0, 0, 0.1397], ["O", "4c", 0, 0.5, 0], ["O", "4e", 0, 0, 0.0682], ["O", "4e", 0, 0, 0.2165], ["O", "8g", 0, 0.5, 0.1392]], "relaxed_in": "r²SCAN+U (U = 2.4 eV on Ni)", "starting_structure": "a calculated one from the Materials Project"}, "ground_state": {"method": "r²SCAN+U", "program": "our DFT code", "energy_above_hull_meV_per_atom": 12, "magnetic_order": "ferromagnetic", "kind_of_order_is_decided_in_this_method": false}, "notes_on_the_results": {"notes": ["No expansion was calculated, since the quasi-harmonic approximation needs every phonon to be real.", "The imaginary modes weren't calculated again with more k-points, although too few can make one where the bands are steep.", "There are imaginary modes at 2 of the 4 wavevectors that were calculated. The lowest calculated mode is 153i cm⁻¹ at q = (1/2, 1/2, 0). It has 100% of its kinetic energy on O, and moves the atoms mostly perpendicular to c. O moves furthest. So the crystal, as calculated, would distort at 0 K, unless zero-point motion prevents it. Heat can make such a structure stable, which harmonic phonons can't show.", "The remaining notes are on the crystal's structure and ground state.", "The crystal lies 12 meV per atom above another structure of this formula, a measured one (COD 1521522) in space group Cmce.", "The magnetic order is undecided, since the lowest states are too close to rank with confidence.", "The Ni ions lie on a symmetry axis and, by a rough count from the net moment, may have their d level partly filled, and no run started from a Jahn–Teller distortion that alternates from ion to ion. So r²SCAN+U could have missed a gap that needs such a distortion, or an order of the orbitals or charges.", "The crystal comes out as a metal with its U, which suits insulators: a U favours moments, and an order of charges or orbitals that would open a gap can be missed."]}, "run_times": {"this_property": ["Our DFT code, r²SCAN+U single point (17 atoms, 200 k-points, spin-polarised): 40 s on 4 vCPUs (AMD EPYC).", "Our DFT code, r²SCAN+U single point, 51 runs (spin-polarised): from 32 s (17 atoms, 200 k-points) to 3.7 min (34 atoms, 100 k-points) on 16 vCPUs, summing to 86 min.", "phonopy, phonon spectrum and thermal properties from given force constants (17 atoms): 3 s on 4 vCPUs (AMD EPYC).", "phonopy, phonon density of states from given force constants (17 atoms): 2 s on 4 vCPUs (AMD EPYC).", "Together these used 23 vCPU-hours."]}}